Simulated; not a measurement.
{"formula": "ZnRh2Te4", "space_group": "Fd-3m", "property": "dielectric response", "method": {"name": "r²SCAN perturbation theory for the field, and r²SCAN+rVV10 finite displacements for the vibrations, at 0 K", "program": "dft", "known_error": "In our tests against measurements, in r²SCAN, electronic permittivities over 5, in transition metals' compounds, were typically 16% too high (12 crystals), and static ones under 20 in those compounds were 13% off (10, mostly measured at room temperature)."}, "notes": ["The indices and the reflectance, at normal incidence, hold well below the gap and above the vibrations, and the polarisability is by Clausius and Mossotti's relation.", "Tensors have x along a and y in the plane of a and b, and a Born tensor is that of the atom at its site's listed position, with a row for each direction of the field.", "The listed frequencies are harmonic, at Γ and transverse, with each degenerate set given once. Stability away from Γ wasn't calculated.", "The remaining notes are on the crystal's structure and ground state.", "With spin–orbit coupling a gap in r²SCAN+rVV10 is usually too narrow, so it needn't be nearer the real one than the gap without."], "caution": "Some of these results are doubtful; see the notes after them.", "structure": {"origin_choice": 2, "cell": {"a": 11.166}, "sites": [["Zn", "8a", 0.125, 0.125, 0.125], ["Rh", "16d", 0.5, 0.5, 0.5], ["Te", "32e", 0.263, 0.263, 0.263]], "relaxed_in": "r²SCAN+rVV10", "starting_structure": "a calculated one from the Open Quantum Materials Database"}, "values": {"static_permittivity": 18.9, "electronic_permittivity": 18.2, "ionic_permittivity": 0.69, "refractive_index": 4.27, "principal_refractive_indices": [4.271, 4.271, 4.271], "birefringence": 0.0, "reflectance_below_the_gap": 0.385, "electronic_polarisability_Å3_per_formula_unit": 35.4, "static_permittivity_tensor": [[18.9, 0, 0], [0, 18.9, 0], [0, 0, 18.9]], "electronic_permittivity_tensor": [[18.2, 0, 0], [0, 18.2, 0], [0, 0, 18.2]], "born_charges_e": [{"site": "Zn", "mean": 1.41}, {"site": "Rh", "mean": -0.68, "tensor": [[-0.68, 0.31, 0.31], [0.31, -0.68, 0.31], [0.31, 0.31, -0.68]]}, {"site": "Te", "mean": -0.01, "tensor": [[-0.01, -0.01, -0.01], [-0.01, -0.01, -0.01], [-0.01, -0.01, -0.01]]}], "infrared_active_frequencies_cm-1": [90, 155, 210, 233], "permittivity_that_each_adds": [0.31, 0.35, 0.03, 0.0], "other_optical_frequencies_cm-1": [76, 91, 126, 133, 135, 156, 162, 180, 184, 201, 205, 226], "highest_polar_longitudinal_frequency_cm-1": 233}, "ground_state": {"method": "r²SCAN+rVV10", "program": "dft", "energy_above_hull_meV_per_atom": 52, "magnetic_order": "none"}, "notes_on_the_results": {"notes": ["The least direct gap is only 0.49 eV in r²SCAN+rVV10, whose gaps are usually too narrow, so the electronic permittivity and the figures that grow with it may be too large. In our tests r²SCAN's ε∞ was 7% above measurement in GaAs, but 29% in Cu₂O, whose band edge has d states.", "Of the 0.69 that the ions add to the mean permittivity, 0.35 comes from the vibration at 155 cm⁻¹ (kinetic energy 54% Zn, 31% Te and 16% Rh) and 0.31 from that at 90 cm⁻¹ (50% Te, 35% Zn and 15% Rh). The polar vibrations' mean frequency, weighted by what each adds and taken over inverse squares, is 114 cm⁻¹.", "The lowest optical vibration's kinetic energy is 68% Te and 32% Rh, and the highest one's 72% Rh and 27% Te.", "Spin–orbit coupling closes the gap in r²SCAN+rVV10, so these values, which leave it out, may be far off.", "With so narrow a gap the electronic permittivity can be far off.", "The structure's symmetry forbids piezoelectricity.", "The remaining notes are on the crystal's structure and ground state.", "In r²SCAN+rVV10, a gap as narrow as this crystal's is often half the real one, or less.", "Spin–orbit coupling takes the ground state's density of states at the Fermi level from 0.00 to 0.22 per eV per atom."]}, "run_times": {"this_property": ["r²SCAN+rVV10 finite-difference Γ-point phonons with their ground state (14 atoms, 5×5×5 k-mesh): 51 s on 16 vCPUs (AMD EPYC).", "r²SCAN DFPT permittivity and Born charges with their ground state (14 atoms, 5×5×5 k-mesh, further k-points of its own for the field's response): 38 s on 16 vCPUs (Intel Xeon).", "Together these used 24 vCPU-minutes."]}}